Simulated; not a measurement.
{"formula": "GeIrSe4", "space_group": "C2/m", "property": "Mössbauer parameters", "of": {"nucleus": "193Ir"}, "method": {"name": "r²SCAN+rVV10", "program": "dft", "known_error": "These runs use's own PAW data, which differ from the ground state's."}, "notes": ["Spin–orbit coupling is left out, which can move the gradients at and beside Ir. In our tests it moved some heavy elements' by next to nothing, and Bi's in Bi₂Se₃ by over half."], "values": {"sites": {"Ir": {"isomer_shift_mm_per_s": -0.5, "quadrupole_splitting_mm_per_s": -1.34, "Vzz_1e21_V_per_m2": -8.64, "asymmetry": 0.2, "Vzz_axis": "at 25° to its shortest bond (to Se)"}}}, "structure": {"cell": {"a": 11.465, "b": 3.634, "c": 6.394, "beta": 102.11}, "sites": [["Ge", "2a", 0, 0, 0], ["Ir", "2d", 0, 0.5, 0.5], ["Se", "4i", 0.119, 0, 0.3824], ["Se", "4i", 0.3743, 0, 0.137]], "relaxed_in": "r²SCAN+rVV10", "starting_structure": "a calculated one from the Alexandria database"}, "ground_state": {"method": "r²SCAN+rVV10", "program": "dft", "energy_above_hull_meV_per_atom": 70, "magnetic_order": "none"}, "notes_on_the_results": {"notes": ["The parameters are for atoms at rest. Velocities are for the γ ray of 73 keV. The splitting has the sign of eQVzz, for the ground level's tabulated quadrupole moment Q of +751 mb (Stone, IAEA, INDC(NDS)-0833, 2021).", "By Löwdin's projections in the DFT code, Ir's d orbitals hold 7.86 electrons, and dxy + dx²−y² − (dxz + dyz)/2 − dz² is −0.03, with z along the axis of Vzz. These counts move charge from anions to cations, so they compare only between sites with like neighbours, and to about 0.03 electron. A positive imbalance makes Vzz more positive, but uneven p orbitals, which aren't counted, often outweigh it.", "The isomer shift is against Ir metal, from the density at the nucleus by a straight line that is fitted to the measured shifts of 7 sites. So few sites make the known error itself unsure, and five of them are complex ions, which we calculated in salts of our own choice."]}, "run_times": {"this_property": ["r²SCAN+rVV10 single point with electric field gradients (6 atoms, 3,430 k-points): 49 s on 16 vCPUs (Intel Xeon).", "r²SCAN+rVV10 single point with electric field gradients on a coarser k-mesh as a check (6 atoms, 1,600 k-points): 72 s on 4 vCPUs (Intel Xeon).", "r²SCAN+rVV10 single point (6 atoms, 800 k-points): 17 s on 16 vCPUs (AMD EPYC).", "Together these used 22 vCPU-minutes."]}}